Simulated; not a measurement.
{"formula": "Mg6TiO8", "space_group": "Fm-3m", "property": "point defect", "of": {"defect": "Li on Mg's site"}, "method": {"name": "r²SCAN supercell at one k-point, searched from several starting structures in PBEsol, corrected for its size, and set against HSE06's band edges", "program": "VASP 6.6.1, with our DFT code for the band edges and the permittivity, and pydefect 0.10.1 for the correction", "known_error": "Twenty-four acceptors' levels were 0.26 eV from measured ones on average, and mostly too deep, and localised holes were up to 0.8 eV too deep; formation energies were 0.5 eV off for Schottky and Frenkel pairs, nearly all in halides, and a like calculation of neutral oxygen vacancies was 0.8 eV off."}, "notes": ["Charges from +1 to −1 were calculated, in a supercell of 90 atoms whose images lie 10.3 Å apart. There, at one mean-value k-point, away from Γ, VASP relaxed ten defect structures with PBEsol, and then, with r²SCAN, the best at each charge that the defect held. A relaxation stops, often at its first step in the second functional, once it is predicted to gain under 4 meV more in the first or 8 meV in the second, and that gain is counted. One that runs out of steps may have up to 50 meV left. The size correction (after Kumagai and Oba) uses a static permittivity of 11.9.", "Only the nearest neighbours are listed, so longer bonds may be left out. In such a compound of Ti, HSE06's gap may be too wide as well as too narrow, and the levels' depths err with it. The edges' error also passes into the formation energies of charged states, and of those with a shallow or localised carrier.", "The remaining notes are on the crystal's structure and ground state.", "In a wide-gap oxide of Ti, V, Nb, Ta, Mo or W, the gap in r²SCAN is typically 0 to 15% below the measured edge of absorption, by our tests."], "caution": "Some of these results are doubtful; see the notes after them.", "structure": {"cell": {"a": 8.427}, "sites": [["Mg", "24d", 0, 0.25, 0.25], ["Ti", "4a", 0, 0, 0], ["O", "8c", 0.25, 0.25, 0.25], ["O", "24e", 0.2319, 0, 0]], "relaxed_in": "r²SCAN", "starting_structure": "a calculated one, made by putting other elements into a structure from the Materials Project or the Crystallography Open Database and relaxing it with the learned potential PET-OMat"}, "values": {"host_band_gap_eV": 5.47, "stable_charges": [0, -1], "further_charges_may_be_stable": true, "transition_levels": [{"charges": "0/-1", "above_valence_band_eV": 1.27, "below_conduction_band_eV": 4.2, "kind": "hole localised at the defect"}], "formation_energy_with_fermi_level_at_valence_band_top_eV": {"0": 1.58, "-1": 2.85}, "formation_energy_with_fermi_level_in_mid_gap_eV": 0.12, "growth_for_these_energies": {"favours_the_defect": "most", "chemical_potentials_from_elements_at_0_K_eV": {"Li": -2.93, "Mg": -4.85}, "in_equilibrium_with": ["the phases into which the crystal would decompose, in its place", "O₂ gas at 1000 K and 1 bar", "solid MgO from the Materials Project", "solid MgTiO₃ from the Materials Project", "solid Li₂TiO₃ from the Materials Project"]}, "unpaired_electrons": {"0": 1, "-1": 0}, "capture_of_a_carrier": {"charge_before": 0, "captures": "electron", "zero_phonon_line_eV": 4.2, "relaxation_energy_eV": 1.35, "mean_phonon_energy_meV": 65, "huang_rhys_factor": 20.7, "classical_barrier_to_nonradiative_capture_eV": 1.5, "emission_peak_if_radiative_eV": 2.85, "emission_width_at_300_K_eV": 0.76}}, "ground_state": {"method": "r²SCAN", "program": "our DFT code", "energy_above_hull_meV_per_atom": 32, "magnetic_order": "none"}, "notes_on_the_results": {"notes": ["Aligned by the mean electrostatic potential, HSE06's valence-band top lies 0.80 eV below r²SCAN's, and its conduction-band bottom 0.55 eV above r²SCAN's, whose gap is 4.12 eV with the supercell's settings. Unless it is said below, a deep level stays put while those edges move, so its depth changes by that edge's shift.", "At the level (0/−1) the hole is localised on a pair of O that were 2.74 Å apart. Its energy is taken from the orbital that it empties, in the distorted cell with that orbital filled, since r²SCAN would spread it out, and moves with the valence-band top from r²SCAN to HSE06. It isn't known whether the defect can turn positive, since no starting structure put a second hole into the first one's distortion.", "At a charge of −1, it has 6 O at 2.14 to 2.20 Å, where Mg had 6 O at 2.11 Å. At a charge of 0 the defect has the localised hole. It is shared by two O, which close from 2.74 to 2.50 Å and hold 51% and 31% of its orbital.", "These energies put the crystal 32 meV per atom above its competing phases of other formulas, so it is taken as level with them, which narrows the chemical potentials' range or fixes them.", "At a charge of 0 the defect can capture an electron from the conduction-band bottom, which frees 4.20 eV. The atoms then move, by 1.7 amu^½ Å in mass-weighted distance, and give 1.35 eV to phonons, so the emission peaks at 2.85 eV. Of that relaxation, 0.42 eV is the correction for the cell's size, mostly for the ions' polarisation beyond it. The motion and its forces are only those within the cell. By the forces that set off that motion, the phonons' mean energy is 65 meV, and so the Huang–Rhys factor is 21. That makes the band 0.70 eV wide at half its height in the cold, and 0.76 eV at 300 K. The two states' parabolas cross 1.5 eV up, which is the classical barrier to capture without light. Any error in HSE06's gap passes into these energies. Stiff modes rule the phonons' mean energy, so the Huang–Rhys factor is a lower bound. The electron is taken from its band's edge, though by this method it first traps itself in this crystal, by 0.86 eV, which would lower the zero-phonon line by as much. In our tests in GaN, this method's emission peaks were 0.15 to 0.9 eV too low.", "By this method a hole also traps itself in the perfect crystal, by 0.58 eV, so no more than the rest of its depth binds it to the defect.", "With the Fermi level at the valence-band top, the formation energy is 2.66 eV at a charge of +1. By these runs that charge is never stable, and in a larger cell the defect may not keep it.", "O₂ is taken as no richer than at 1000 K and 1 bar, and all else is at 0 K. With the Fermi level less than 2.62 eV below the conduction-band bottom its energy is below zero, so it would form until it had pushed the Fermi level back."]}, "run_times": {"this_property": ["Our DFT code, r²SCAN single point (15 atoms, 4×4×4 k-mesh): 7 s on 4 vCPUs (AMD EPYC).", "Our DFT code, HSE06 single point with band energies (15 atoms, 4×4×4 k-mesh, bands at 1 k-point): 16 s on 16 vCPUs (AMD EPYC).", "Our DFT code, r²SCAN single point with band energies (15 atoms, 5×5×5 k-mesh, bands at 4 k-points): 6 s on 4 vCPUs (AMD EPYC).", "Our DFT code, r²SCAN DFPT Γ-point phonons, permittivity and Born charges with their ground state (15 atoms, 4×4×4 k-mesh, further k-points of its own for the field's response): 20 s on 16 vCPUs (AMD EPYC).", "pydefect, finite-size charge corrections, 13 runs: 2 to 5 s each on 4 vCPUs, summing to 35 s.", "Its runs, timed or not, include those on the perfect crystal, and any on an element, but not those behind its hull of competing phases."]}}